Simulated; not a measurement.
{"formula": "FePt5", "space_group": "Amm2", "property": "magnetocrystalline anisotropy and orbital moments", "method": {"name": "r²SCAN with spin–orbit coupling, in the projected form, by second variation, summed by tetrahedra", "program": "dft", "known_error": "On 20 ferromagnetic metals in our tests, given their measured structures and orders, it had the measured easy direction for 16 and the anisotropy constant within a factor of two for 10, but another order can reverse its sign. r²SCAN has no unique form for spins that can tilt. On 60 random magnets with small cells, in the DFT code but with smearing, older PAW data and coarser k-meshes, the spin–orbit part in its multicollinear form, which we trust less, differed from the projected form's by a median of 21%, and had the other sign for 6. In the projected form, second variation came within 10% of self-consistent runs for 56 of the 58 of those that had both."}, "notes": ["The anisotropy field is 2K/M, the magnetic hardness is √(K/μ₀M²), and the bound on the energy product is for a coercivity as large as that field.", "With so heavy an element, second variation can be a third off a self-consistent result.", "The anisotropy is for 0 K, and includes the dipolar energy. We haven't tested the orbital moments against measurements.", "An element's sites are numbered as they come in the structure.", "The remaining notes are on the crystal's structure and ground state.", "r²SCAN puts the magnetic metals Cr, Fe and Co too low in energy beside many of their compounds, so one that has been made can seem unstable, most of all where that element is among its competing phases.", "r²SCAN can give a metal moments that are too large, or that the real one lacks, and can choose the wrong order."], "values": {"anisotropy_constant_MJ_per_m3": 4.69, "anisotropy_energy_meV_per_magnetic_atom": 2.6, "easy_axis": "c", "hard_axis": "b", "direction_is_clear_of_the_k_point_error": true, "anisotropy_field_T": 17, "magnetic_hardness_parameter": 3.57, "bound_on_the_energy_product_kJ_per_m3": 92, "spin_magnetisation_T": 0.68, "orbital_moments_μB": {"spins along c": {"Fe": 0.065, "Pt1": 0.078, "Pt2": 0.077, "Pt3": 0.057, "Pt4": 0.079, "Pt5": 0.081}, "spins along a": {"Fe": 0.064, "Pt1": 0.08, "Pt2": 0.09, "Pt3": 0.06, "Pt4": 0.058, "Pt5": 0.068}}}, "structure": {"cell": {"a": 4.589, "b": 2.755, "c": 14.221}, "sites": [["Fe", "2a", 0, 0, 0], ["Pt", "2a", 0, 0, 0.3384], ["Pt", "2a", 0, 0, 0.6581], ["Pt", "2b", 0.5, 0, 0.1129], ["Pt", "2b", 0.5, 0, 0.4475], ["Pt", "2b", 0.5, 0, 0.7799]], "relaxed_in": "r²SCAN", "starting_structure": "a calculated one from the Alexandria database"}, "ground_state": {"method": "r²SCAN", "program": "dft", "energy_above_hull_meV_per_atom": 91, "magnetic_order": "ferromagnetic"}, "notes_on_the_results": {"notes": ["Spin–orbit coupling is added to the collinear state by second variation. In r²SCAN the spin moments within atomic spheres are Fe 3.49, Pt1 0.40, Pt2 0.39, Pt3 0.35, Pt4 0.38, Pt5 0.35 μB. The magnetic atoms are taken to be those of Fe.", "The easiest direction is c. Spins along a cost 2.63 meV per magnetic atom more, and along b, the hardest, 2.75. The barrier between the first two is K = 4.69 MJ/m³, to within about 0.39 from the k-points and how they are summed.", "In meV per magnetic atom, the energy along a less that along c is made of +2.24 from spin–orbit coupling in second variation with smearing, +0.41 from removing the smearing and −0.02 from the dipolar fields between the atoms (without a sample's shape). Half the change in each element's spin–orbit energy is Fe −0.51, Pt +2.60. That splits what two elements cause together equally between them, and would add up to the first part if second order were exact.", "Orbital moments are means over a site's atoms, projected on orthogonalised (Löwdin) atomic orbitals, in second variation, and positive where parallel to the atom's spin.", "The dipolar part is summed over the spin density of the run without spin–orbit coupling. It leaves out each atom's field on itself, taking an atom to be all the points that lie nearest to it.", "In its projected form, r²SCAN sees the spin density only along the direction that is being tested, so a tilt of the spins away from that direction has no exchange field.", "The finest k-mesh has 16,200 points. The directions' energies are summed on it by tetrahedra, which have no smearing but converge more slowly with the k-mesh. The density, the spin and orbital moments and the elements' shares have a Gaussian smearing of 0.1 eV. The PAW data and the cutoff, of 627 eV, are the defaults of the DFT code.", "The remaining notes are on the crystal's structure and ground state.", "The crystal lies 91 meV per atom above another structure of this formula, one from OQMD in space group Cmmm."]}, "run_times": {"this_property": ["r²SCAN single point (6 atoms, 600 k-points, spin-polarised): 90 s on 4 vCPUs (Intel Xeon).", "NumPy and SciPy, dipolar sum over the spin density: 6 s on 4 vCPUs (Intel Xeon).", "r²SCAN single point with force-theorem magnetic anisotropy, continued from the converged state, 2 runs (6 atoms, 600 k-points, spin-polarised): 13 min (4,800-point k-mesh for the non-self-consistent bands) and 32 min (16,200-point k-mesh for the non-self-consistent bands) on 4 vCPUs (Intel Xeon).", "Together these used 3.1 vCPU-hours."]}}